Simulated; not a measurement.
{"formula": "UB4", "space_group": "P4/mbm", "property": "relaxed structure and ground state", "method": {"name": "LDA", "program": "dft", "in_general": "The crystal is relaxed with density functional theory in a plane-wave PAW code, using LDA, the local density approximation, with spin. DFT starts from a learned potential's guess (PET-MAD or PET-OMat) where that lies near the starting structure, and from the starting structure too where the guess goes far. A few collinear magnetic orders are tried wherever a moment survives, and the relaxation keeps the starting symmetry unless such an order lowers it. All this is at 0 K, for perfectly ordered crystals, without zero-point energy, spin–orbit coupling, a Hubbard U or long-range dispersion forces.", "caveats": ["Spin–orbit coupling, which is left out, splits the 5f bands of uranium, and DFT can miss strong correlation in them, so the real states at the Fermi level may be quite different.", "Its PAW files were made for PBE, and in tests two programs' LDA formation energies typically differed by 0.01 eV per atom, and by 0.02 in oxides."]}, "notes": ["Uranium has no stable isotope, so this crystal is radioactive."], "values": {"volume_Å3_per_atom": 9.35, "density_g_per_cm3": 9.99, "formation_energy_eV_per_atom": -0.473, "band_gap_eV": 0.0, "magnetic_order": "none"}, "structure": {"cell": {"a": 6.931, "c": 3.894}, "sites": [["U", "4g", 0.1902, 0.6902, 0], ["B", "4e", 0, 0, 0.2004], ["B", "4h", 0.4131, 0.9131, 0.5], ["B", "8j", 0.0388, 0.179, 0.5]], "relaxed_in": "LDA", "starting_structure": "a measured one from the Crystallography Open Database", "before_relaxation": {"space_group": "P4/mbm", "cell": {"a": 7.08, "c": 3.978}, "sites": [["U", "4g", 0.19, 0.69, 0], ["B", "4e", 0, 0, 0.213], ["B", "4h", 0.414, 0.914, 0.5], ["B", "8j", 0.042, 0.174, 0.5]]}}, "measured": ["Measured at an unlisted temperature: a = 7.080 Å and c = 3.978 Å (Blum and Bertaut, Acta Crystallographica, 1954; COD 1008113). The relaxed volume is 6.2% smaller. In the measured cell, the relaxed fractional coordinates put every atom within 0.05 Å of its measured place."], "notes_on_the_results": {"notes": ["Relaxed UB₄: space group P4/mbm, 20 atoms in the primitive cell, 9.35 Å³ per atom, 9.99 g/cm³", "Neighbours: U has 18 B at 2.64 to 2.93 Å and 5 U (4 at 3.56 and 1 at 3.73 Å). B1 has 5 B (1 at 1.56 and 4 at 1.72 Å) and 4 U at 2.64 Å. B2 has 3 B (2 at 1.66 and 1 at 1.70 Å) and 6 U (4 at 2.83 and 2 at 2.93 Å). B3 has 5 B (1 at 1.66, 2 at 1.72 and 2 at 1.80 Å) and 4 U (2 at 2.67 and 2 at 2.71 Å).", "Formation energy: −0.473 eV per atom, from α-U (space group Cmcm) and α-rhombohedral B (space group R-3m).", "Magnetism: no moments. No lower state came from starting with parallel or opposed spins.", "Band gap (LDA): none, so it is a metal. The density of states at the Fermi level, averaged over about 0.1 eV, is 0.67 per eV per atom. Spin–orbit coupling, which is left out, splits the 5f bands of uranium, and DFT can miss strong correlation in them, so the real states at the Fermi level may be quite different."]}, "run_times": {"this_calculation": ["LDA single point, 8 runs (20 atoms): from 5 s (225 k-points, light settings) to 2.1 min (225 k-points, spin-polarised, light settings) on 4 vCPUs (Intel Xeon), summing to 4.9 min.", "LDA single point, 3 runs (40 atoms, 96 k-points, spin-polarised, light settings): 13 to 18 s each on 16 vCPUs (AMD EPYC), summing to 46 s.", "LDA relaxation (20 atoms, 192 k-points, 7 steps): 18 s on 16 vCPUs (AMD EPYC).", "LDA single point with band energies (20 atoms, 224 k-points, bands at 138 k-points): 6 s on 16 vCPUs (AMD EPYC).", "Together these used 38 vCPU-minutes."]}}